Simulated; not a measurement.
{"property": "capture of carriers at a defect's level", "host": "monoclinic ZrO₂", "formula": "ZrO2", "space_group": "P2_1/c", "defect": "Mg on a site of Zr", "symbol": "Mg_Zr", "level": "(+2/+1)", "series": ["Capture at the levels of Mg_Zr in monoclinic ZrO₂", "Capture at the (+2/+1) level of Mg_Zr in monoclinic ZrO₂, alone and with a neighbouring defect", "Capture at the (+2/+1) level of defects on a site of Zr in monoclinic ZrO₂", "Capture at the (+2/+1) level of Mg on a cation's site, in several hosts"], "method": "Every value is calculated by DFT, and not measured, in our plane-wave PAW DFT code. Each is under its method's name: the screened hybrid HSE06; DD-r²SCAN, which is r²SCAN with a share of 1/ε∞ = 0.206 of unscreened exact exchange; the middle-range hybrid HISS; or plain r²SCAN, whose gap is too narrow. The cell has 144 sites, on r²SCAN's lattice, with one mean-value k-point and smooth cutoffs centred on 510 eV (HSE06 and HISS) and 540 eV (DD-r²SCAN and r²SCAN). Each charge's start came from a search of many sites, shapes and spins in r²SCAN and HSE06, on an earlier build. HSE06 relaxed those starts. To find two states that a downhill path joins, one charge's structure is then given the other charge and relaxed. Each method relaxed both states at those spins, and followed each along the line through the minima, with closed shells kept unpolarised. Lower electronic states were searched for at both minima's structures, and not at the other points. The points take a looser SCF tolerance than the default, which moved a test's energy by under 0.2 meV. Where the carrier leaves its orbital on the defect, the difference of the two curves is extended as a straight line. Levels have Kumagai and Oba's correction (Phys. Rev. B 89, 195205), and count from that method's own band edges. The ions beyond the cell are added, as a second vibration that a point charge displaces, to the relaxation energies, Huang–Rhys factors, light, barriers and cross-sections. Cross-sections follow Alkauskas, Yan and Van de Walle (Phys. Rev. B 90, 075202), on each method's anharmonic curves. All take HSE06's electron–phonon coupling with the bands within 26 meV of the edge, uncorrected for the cell's charge, and a point charge's Sommerfeld factor at HSE06's harmonic mean mass. That analysis is by our own code. There is no spin–orbit coupling, dispersion term, vibrational entropy or narrowing of the gap by vibrations.", "lab_check": {"result": "This kind missed most of the marks that were set before it was compared with measurements. Only its levels passed. The figures are HSE06's, mostly for Si, Ge and GaN, and no gate oxide or silicon nitride was checked.", "levels": "Passed in HSE06 and DD-r²SCAN, and missed in the other two. 55 of 57 were found, and missed by 0.13 eV on average (10% of the gap), and by up to 0.67. DD-r²SCAN's missed by 0.13, HISS's by 0.18 and r²SCAN's by 0.28. Differences within a host missed by 0.14 eV, which is 90% of their mean size, though those over 0.2 eV had the right sign in 93% of pairs. The only three in oxides (Ga₂O₃ and ZnO) were all about 0.4 eV too shallow (34 to 71% of their depth). HSE06's gaps of GaN and AlN are 8% too narrow, and the other hybrids' 5 to 16% too wide. Oxides' gaps may be further off.", "relaxation_energies": "Missed. 20 were too large by 0.17 eV on average (53% of the measured mean), as an offset and not a factor, and the other hybrids' were larger still. In GaN about 0.07 eV of that comes from how the measured ones are defined. Changes within a host were good to 28%, and those over 0.1 eV had the right sign in 96% of pairs. Ten phonon energies were 37% too low, largely as they leave out the ions beyond the cell.", "light": "Missed. All 16 energies were too low, by 0.45 eV on average (17%; DD-r²SCAN's missed by 12% and HISS's by 11%) and by up to 1.3 in ZnO, though changes over 0.2 eV within a host all had the right sign. Ten widths in GaN were within 11% on average, but their order was unreliable.", "cross_sections": "Missed badly. 30 of 44 got a value. The 16 that release under three times their relaxation energy were off by a median factor of 10, and by up to 10⁵. The other 14 were off by a median factor of about 6,000, and by up to 10¹⁰ or more, nearly all too low, as were all 7 at attractive centres.", "barriers": "Missed. The cross-sections' own had a value for only 11, which missed by 0.02 eV on average, or as much as their size. Of the 16 classical barriers on the curves, 8 were under 0.1 eV, and the rest were 0.12 to 2.3 eV. So a high barrier or a small cross-section here doesn't show that the real capture is slow."}, "known_error": "A random sample, of 69 levels of 25 defects, was repeated in HSE06 in a cell about twice as large, at one k-point. In gaps over 2 eV the levels moved by 0.3% of the gap on average, the relaxation energies by 1.5% of their mean and the barriers by 5% of theirs. In narrower gaps those were 1.3%, 7% and 27%, the last mostly in a few cases. Cross-sections typically moved under twofold, but at worst by over 10⁵ (in Ge). By the later, fuller set of those repeats, about one in nine distances between the minima, and one in seven Huang–Rhys factors, moved by 10% or more. Searching 26 crossings in all coordinates changed their barriers by about 20% of their mean, and lowered 5 by over 0.1 eV. In a small cell, VASP's HSE06 repeated 172 sums of the two relaxation energies to 0.3% of their mean in the wider gaps, and to 0.5% in the narrower. In one more it ended in another electronic state, and was 55% higher. A barrier that rests on an extended curve is rough. Searching 61 defects again, with three times the random moves, found a lower state at 7 of their 183 stable charges (4%).", "definitions": "Q is the mass-weighted distance along the straight line from the higher charge's minimum (x = 0) to the lower's (x = 1). A charge's relaxation energy is its energy at the other's structure above its own minimum. Its phonon energy is from the cell's curvature along Q about that minimum, and its Huang–Rhys factor counts the phonons in its relaxation. A barrier on the curves is the least classical energy at which the two states meet, with the carrier at its band's edge. Tunnelling or a crossing off the line can make a real activation energy far lower, and a repulsive centre's field adds to it. Marcus's is (released − λ)²/4λ, for the mean relaxation energy λ, where the two are within twofold. A capture is inverted if it releases more than the final charge's relaxation energy. Light's energies are vertical ones, between the level and that band's edge. They're given where they lie in the gap and both charges keep the carrier on the defect, and don't show that it glows. A width is at half height, for a Gaussian. It takes one vibration along the line for all those in the cell, and so is narrower than they would give wherever soft and stiff ones both take part. A cross-section is for direct capture by many phonons alone, into one final structure, and is the coefficient over √(3kT/m), with the density-of-states mass. It leaves out capture through excited or hydrogen-like states, other vibrations, Auger capture and light, so a real one can be far larger. The carrier is taken to be in its band, though many oxides trap holes by themselves. A host's atom between the sites, with an empty site beside it, has sometimes just swung aside by about 1 Å, with its bonds whole. A small v is a vacancy.", "notes_with_values_in_HSE06_unless_they_name_another_method": ["In this host HSE06 traps a hole with no defect, about 0.18 eV from its band's edge. So a defect binds one only by as much as its level is deeper than that.", "Some of these results are doubtful; see the notes after them."], "band_gap_eV": {"HSE06": 5.29, "DD-r²SCAN": 6.01, "HISS": 6.14, "r²SCAN": 4.15}, "level_above_valence_band_eV": {"HSE06": 0.27, "DD-r²SCAN": 0.66, "HISS": 0.76}, "distance_between_the_minima_u½Å": {"HSE06": 2.57, "DD-r²SCAN": 2.65, "HISS": 2.79}, "longest_move_of_an_atom_Å": {"HSE06": 0.15, "DD-r²SCAN": 0.16, "HISS": 0.17}, "part_of_each_relaxation_energy_from_ions_beyond_the_cell_eV": 0.27, "states": [{"charge": 2, "net_spin_μB": 2, "structure_in_HSE06": "One Mg lies 0.31 Å from a 7-fold site of Zr, with 7 O at 2.06 to 2.46 Å. Of the host's other atoms, these have drawn together: O–O from 2.80 to 1.44 Å. Of the host's other atoms, these have drawn apart: O–Zr from 2.16 to 3.13 Å.", "relaxation_is_a_rough_one_from_an_extended_curve_in": "HSE06 and DD-r²SCAN", "relaxation_energy_eV": {"HSE06": 1.01, "DD-r²SCAN": 1.18, "HISS": 1.07}, "phonon_energy_meV": {"HSE06": 32, "DD-r²SCAN": 33, "HISS": 35}, "Huang_Rhys_factor": {"HSE06": 26.0, "DD-r²SCAN": 30.0, "HISS": 26.0}}, {"charge": 1, "net_spin_μB": 1, "structure_in_HSE06": "One Mg lies 0.30 Å from a 7-fold site of Zr, with 7 O at 2.03 to 2.43 Å. Of the host's other atoms, these have drawn together: O–O from 2.80 to 1.44 Å. Of the host's other atoms, these have drawn apart: O–Zr from 2.16 to 3.12 Å.", "relaxation_energy_eV": {"HSE06": 1.26, "DD-r²SCAN": 1.34, "HISS": 1.46}, "phonon_energy_meV": {"HSE06": 37, "DD-r²SCAN": 37, "HISS": 37}, "Huang_Rhys_factor": {"HSE06": 30.0, "DD-r²SCAN": 32.0, "HISS": 35.0}}], "electron_capture": {"reaction": "Mg_Zr(+2) + e⁻ → Mg_Zr(+1)", "centre": "attractive", "energy_released_eV": {"HSE06": 5.02, "DD-r²SCAN": 5.35, "HISS": 5.38}, "barrier_rests_on_an_extended_curve_in": "HSE06, DD-r²SCAN and HISS", "barrier_on_the_curves_eV": {"HSE06": "over 2.5", "DD-r²SCAN": "over 2.5", "HISS": "over 2.5"}, "Marcus's_barrier_eV": {"HSE06": "over 2.5", "DD-r²SCAN": "over 2.5", "HISS": "over 2.5"}, "emitted_light_eV": {"HSE06": 3.76, "DD-r²SCAN": 4.02, "HISS": 3.91}, "its_width_at_0_K_eV": {"HSE06": 0.57, "DD-r²SCAN": 0.58, "HISS": 0.6}, "doubts_on_the_cross_section": "In HSE06 the capture releases over three times its relaxation energy, where one vibration gives far too little, and other routes usually take over. An attractive centre often captures much faster through its hydrogen-like states.", "direct_multiphonon_cross_section_at_300_K_cm²": {"HSE06": "under 1e-24", "DD-r²SCAN": "under 1e-24", "HISS": "under 1e-24"}, "in_HSE06": {"coupling_eV_per_u½Å": 0.0097, "coupling_taken_at": "Mg_Zr(+2)", "Sommerfeld_factor_at_300_K": 19.0}}, "hole_capture": {"reaction": "Mg_Zr(+1) + h⁺ → Mg_Zr(+2)", "centre": "repulsive", "energy_released_eV": {"HSE06": 0.27, "DD-r²SCAN": 0.66, "HISS": 0.76}, "barrier_rests_on_an_extended_curve_in": "HSE06, DD-r²SCAN and HISS", "barrier_on_the_curves_eV": {"DD-r²SCAN": 0.06, "HISS": 0.07}, "Marcus's_barrier_eV": {"HSE06": 0.16, "DD-r²SCAN": 0.07, "HISS": 0.05}, "absorbed_light_that_frees_the_carrier_eV": {"HSE06": 1.53, "DD-r²SCAN": 1.99, "HISS": 2.22}, "direct_multiphonon_cross_section_at_300_K_cm²": {"HSE06": 1.9e-18, "DD-r²SCAN": 5.2e-17, "HISS": 4.1e-17}, "its_range_among_the_hybrids_in_decades": 1.4, "in_HSE06": {"coupling_eV_per_u½Å": 0.078, "coupling_taken_at": "Mg_Zr(+2)", "Sommerfeld_factor_at_300_K": 0.0033, "coefficient_at_300_K_cm³_per_s": 1.2e-11, "cross_section_cm²": {"150 K": 3.2e-20, "450 K": 1.4e-17}, "its_activation_energy_near_300_K_eV": 0.14}}, "agreement_between_methods": {"the_level_lies": {"in the gap's lower half": "HSE06, DD-r²SCAN and HISS"}, "the_lower_barrier_on_the_curves_is": {"the hole's": "HSE06, DD-r²SCAN and HISS"}, "the_electron's_capture_is": {"inverted": "HSE06, DD-r²SCAN and HISS"}, "the_hole's_capture_is": {"not inverted": "HSE06, DD-r²SCAN and HISS"}, "range_of_λ_among_the_hybrids_as_percent_of_its_mean": 11}, "atoms_in_HSE06": {"orbital_that_takes_the_carrier": "By Löwdin's projections at x = 0.5 and one k-point, which can make like atoms differ, it has 56% on O9 (mostly p), 7% on O8 (mostly p), 6% on O13 (mostly p) and 5% on O11 (mostly p), and 14% on the half of the atoms that is furthest from the defect.", "bonds_and_near_distances_that_change_most_Å_from_+2_to_+1": ["Zr2–O9 2.217 → 2.058", "O10–Zr2 2.172 → 2.315", "Zr1–O9 2.287 → 2.163", "O9–Zr3 2.161 → 2.047", "O14–Zr3 2.172 → 2.261", "O16–Zr3 2.082 → 2.164"], "columns": "atom | place at x = 0, in Å from the defect's middle | move to x = 1, in Å | moments at x = 0 and 1, in μB | Bader charges likewise", "nearest_atoms": ["Mg1 | 0.00 0.00 0.00 | -0.01 -0.01 -0.01 | 0.01 0.01 | 1.77 1.77", "O1 | -1.48 -1.43 -0.16 | 0.01 -0.01 0.01 | 0.14 0.12 | -0.69 -0.71", "O2 | 0.58 1.37 1.44 | -0.08 -0.01 -0.04 | 0.02 0.00 | -1.41 -1.42", "O3 | -1.82 0.95 -0.41 | -0.01 0.01 0.00 | 0.72 0.73 | -0.91 -0.90", "O4 | 1.28 -1.30 -1.09 | 0.01 -0.01 -0.01 | 0.00 0.00 | -1.43 -1.43", "O5 | 0.92 1.44 -1.28 | -0.01 -0.02 -0.01 | 0.01 0.01 | -1.41 -1.41", "O6 | 0.74 -1.29 1.63 | 0.04 0.02 0.00 | 0.00 0.00 | -1.41 -1.42", "O7 | -1.37 -1.30 -1.58 | 0.01 0.02 0.01 | 0.02 0.01 | -0.75 -0.75", "Zr1 | 1.99 2.49 0.32 | 0.01 -0.06 0.06 | 0.00 0.00 | 2.73 2.73", "O8 | 3.20 0.96 -0.31 | 0.01 -0.01 -0.07 | 0.05 0.00 | -1.31 -1.34", "Zr2 | 1.45 0.17 3.02 | 0.09 0.10 -0.05 | 0.00 0.00 | 2.74 2.73", "O9 | 2.89 1.67 2.26 | -0.08 0.05 -0.01 | 0.76 0.00 | -0.84 -1.33", "O10 | 0.45 -1.30 4.27 | 0.00 0.00 0.00 | 0.00 0.00 | -1.38 -1.38", "O11 | 3.24 -0.83 3.29 | 0.01 -0.04 0.03 | 0.03 0.00 | -1.32 -1.34", "O12 | -1.46 -3.59 -3.06 | -0.01 0.03 0.01 | 0.00 0.00 | -1.33 -1.33", "Zr3 | 4.61 2.94 2.60 | -0.14 -0.07 -0.01 | 0.00 0.00 | 2.72 2.73", "O13 | 3.24 4.25 3.35 | 0.02 0.08 0.00 | 0.04 0.00 | -1.32 -1.34", "O14 | 5.63 3.93 4.24 | -0.02 -0.03 0.01 | 0.00 0.00 | -1.38 -1.39", "O15 | -1.06 -4.19 -5.67 | 0.00 -0.01 0.01 | 0.00 0.00 | -1.34 -1.34", "O16 | 6.08 4.03 1.60 | -0.04 -0.03 0.00 | 0.00 0.00 | -1.38 -1.39"]}, "curves_in_HSE06": {"columns": "x | Q in u½Å | the cell's energy in eV above its own minimum, of Mg_Zr(+2) | of Mg_Zr(+1). Brackets mark a point that the curve leaves out, as one charge's electrons are changing their state there or before it, and a dash one that wasn't obtained.", "points": ["-1.72 | -4.43 | 2.604 | –", "-1.27 | -3.27 | 1.403 | –", "-0.84 | -2.16 | 0.606 | –", "-0.43 | -1.11 | 0.156 | (1.744)", "0.00 | 0.00 | 0.000 | 0.987", "0.25 | 0.64 | 0.049 | 0.564", "0.50 | 1.29 | 0.179 | 0.255", "0.75 | 1.93 | (0.321) | 0.065", "1.00 | 2.57 | (0.341) | 0.000", "1.37 | 3.52 | (0.494) | 0.149", "1.74 | 4.47 | (0.946) | 0.612", "2.10 | 5.40 | (1.732) | 1.414", "2.47 | 6.35 | (2.914) | 2.616"]}, "host_crystal": {"primitive_cell_Å": ["5.1534 0.0000 -0.0098", "0.0000 5.2249 0.0000", "-0.8617 0.0000 5.2606"], "supercell_matrix": [[-1, -2, -1], [1, -2, 1], [-2, 1, 1]], "nearest_image_Å": 12.5, "means_over_directions_in_r²SCAN": {"optical_permittivity": 4.86, "static_permittivity": 20.1, "mean_longitudinal_optical_phonon_meV": 87}, "masses_of_one_band_and_valley_in_HSE06": {"electron": {"density_of_states": 3.1, "harmonic_mean": 1.4}, "hole": {"density_of_states": 3.3, "harmonic_mean": 2.6}}}, "notes_on_the_results": {"notes_with_values_in_HSE06_unless_they_name_another_method": ["The search for starts, in HSE06 or r²SCAN, met a state well under its own lowest Mg_Zr(+2), at this charge or another, in which the host had rearranged further or another defect had formed. That state wasn't taken as a start.", "The search for starts, in HSE06 or r²SCAN, met a state well under its own lowest Mg_Zr(+1), at this charge or another, in which the host had rearranged further or another defect had formed. That state wasn't taken as a start.", "In HISS the carrier changes its orbital on the defect between the minima. The curves keep to one orbital, so barriers beyond that change are less sure.", "In r²SCAN a carrier spread over the cell on relaxing, so there are no values.", "With no defect, this host traps two holes in HSE06 as an O–O bond, and this level is little deeper than that, if at all. "]}, "run_times": ["HSE06 relaxation and search for lower electronic states in our DFT code, 3 runs (144 atoms): 28 to 39 s each on one H100.", "HSE06 in our DFT code: both charges' relaxations, the points of both curves, and the searches for lower electronic states (144 atoms): 267 s on one H100.", "HSE06 relaxation of the perfect supercell, and band edges in the primitive cell, in our DFT code (144 atoms): 16 s on one H200.", "HSE06 electron–phonon couplings with the band edges in our DFT code (144 atoms): 175 s on one H100.", "DD-r²SCAN in our DFT code: both charges' relaxations, the points of both curves, and the searches for lower electronic states (144 atoms): 320 s on one H100.", "DD-r²SCAN relaxation of the perfect supercell, and band edges in the primitive cell, in our DFT code (144 atoms): 24 s on one H200.", "HISS in our DFT code: both charges' relaxations, the points of both curves, and the searches for lower electronic states (144 atoms): 308 s on one H100.", "HISS relaxation of the perfect supercell, and band edges in the primitive cell, in our DFT code (144 atoms): 33 s on one H200.", "r²SCAN in our DFT code: both charges' relaxations, the points of both curves, and the searches for lower electronic states (144 atoms): 1,377 s on 32 vCPUs (AMD EPYC 9755).", "r²SCAN relaxation of the perfect supercell, and band edges in the primitive cell, in our DFT code (144 atoms): 12 s on 32 vCPUs (AMD EPYC)."]}